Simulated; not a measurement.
{"formula": "LaCoCuGe2", "space_group": "I-4m2", "property": "optical response and colour of a metal", "method": {"name": "r²SCAN", "program": "dft", "known_error": "In our tests on 21 metals, its reflectance near 633 nm missed the measured one by 4 percentage points in the median, but by 19 to 28 in copper, TiN and AuAl₂, and in an earlier test by 38 in VN."}, "notes": ["The spectrum is that of independent particles, without local fields or spin–orbit coupling. The free electrons' damping isn't calculated, but taken as 0.1 eV. The transitions between bands are smeared by 0.1 eV, and their lifetimes, which would smooth peaks and dips, are left out.", "A reflectance is a flat surface's at normal incidence, and the colour is that of its mirror reflection in daylight. They and ε are means over polarisations. The film is free-standing and has that mean ε, and the sunlight is AM1.5G. The sphere is far smaller than the wavelength, and a value for a range is a mean over photon energy.", "r²SCAN puts the filled d bands of Cu too high, so any transitions from them begin too low, in a true metal by some tenths of an eV. These are the figures of the magnetic order that is given, and can change much with that order. The plasma energy and colour can be far off if the moments are false. r²SCAN misplaces the f levels of La, so the transitions from or to them are unreliable.", "The lowest plasmon is taken as the first energy at which ε₁ rises through zero with an ε₂ under 2, or under 5 if that zero is sharp. The strongest peak of energy loss can lie far higher. Over 8 eV ε₁ often grazes zero, so the plasmon can be many eV wide, and another zero could have counted. Its energy hasn't been tested against measurement.", "The remaining notes are on the crystal's structure and ground state.", "r²SCAN puts the magnetic metals Cr, Fe and Co too low in energy beside many of their compounds, so one that has been made can seem unstable, most of all where that element is among its competing phases.", "r²SCAN can give a metal moments that are too large, or that the real one lacks, and can choose the wrong order."], "caution": "The crystal's structure or ground state is in some doubt; see the notes after the results.", "values": {"unscreened_plasma_energy_of_free_electrons_eV": 4.55, "least_unscreened_plasma_energy_over_polarisations_eV": 4.33, "polarisation_of_plasmon_and_onset": "along c", "lowest_plasmon_eV": 14.83, "interband_onset_eV": null, "reflectance_percent": {"450 nm": 45, "550 nm": 47, "633 nm": 48, "650 nm": 49}, "permittivity_at_633_nm": {"ε1": 1.2, "ε2": 16}, "interband_ε2": {"0.5 eV": 20, "0.75 eV": 29, "1 eV": 23, "1.25 eV": 19, "1.5 eV": 20, "2 eV": 15, "3 eV": 13, "5 eV": 9.7}, "colour_CIELAB": {"L*": 74, "a*": 1, "b*": 2, "C*": 2}, "sunlight_absorbed_by_an_opaque_piece_percent": 47, "daylight_through_a_10_nm_film_percent": 30, "width_of_hyperbolic_range_eV": 0.0, "absorption_of_a_small_sphere_in_water_um2_per_um3": {"400 to 700 nm": 16, "700 to 1350 nm": 6.6}, "mean_interband_ε2_from_800_to_2500_nm": 23}, "structure": {"cell": {"a": 4.187, "c": 10.221}, "sites": [["La", "2a", 0, 0, 0], ["Co", "2c", 0, 0.5, 0.25], ["Cu", "2d", 0, 0.5, 0.75], ["Ge", "4e", 0, 0, 0.3722]], "relaxed_in": "r²SCAN", "starting_structure": "a calculated one from the Alexandria database"}, "ground_state": {"method": "r²SCAN", "program": "dft", "energy_above_hull_meV_per_atom": 20, "magnetic_order": "ferromagnetic", "kind_of_order_is_decided_in_this_method": false}, "notes_on_the_results": {"notes": ["The free electrons' plasma energy is 4.55 eV (4.3 across c and 4.9 along c). The plasmon is given for light polarised along c, where the crystal conducts best. That polarisation's ε₁ first rises through zero at 1.52 eV, but with an ε₂ of 20 that is too damped to count as a plasmon. The lowest zero that is sharp, or has little loss, is the plasmon at 14.83 eV.", "Up to 8 eV, the mean ε₂ of the transitions between bands has a local peak of 29 at 0.7 eV. For light polarised along c, the ε₂ of the transitions between bands is already over 1 at 0.3 eV, the lowest energy that is looked at, so no onset is given. A clear window, in which it stays under 1 just above the plasmon, is looked for only where the plasmon lies under 5 eV.", "At 633 nm, by axis, ε is 2.1 + 15i across c and −0.49 + 18i along c. Depending on the polarisation, it reflects 46% across c and 52% along c, a contrast of 6 points.", "The absorption of a small sphere of it in water has no strong, clear peak between 0.5 and 5 eV, but rises to 49 μm² per μm³ by 5 eV. The sphere's plasmon needs ε₁ near −3.5 and a small ε₂.", "From 2.76 eV to 3.46 eV, ε₁ is negative for one polarisation and positive for another, and that is the widest of several such stretches. But to count as hyperbolic it has to be larger in size than ε₂ in both, and no such range is 0.05 eV wide. Within that stretch it comes nearest at 2.94 eV, where ε is 3.2 + 14i across c and −3.5 + 14i along c.", "The remaining notes are on the crystal's structure and ground state.", "The magnetic order is undecided, since the lowest states are too close to rank with confidence."]}, "run_times": {"this_property": ["r²SCAN single point with independent-particle optics (5 atoms, 1,152 k-points, 288-point k-mesh for the optics, 83 bands, k·p interpolation between the k-points, spin-polarised): 2.3 min on 4 vCPUs (AMD EPYC)."]}}